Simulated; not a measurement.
{"formula": "LiCaMnCl5", "space_group": "C2/c", "property": "relaxed structure and formation energy", "method": {"name": "r²SCAN+U+rVV10 (U = 1.7 eV on Mn)", "program": "dft", "known_error": "On oxides and halides with a U in our tests, it missed measured formation enthalpies by 0.03 eV per atom and volumes by 2% on average. Its competing phases and elements may have used any of our builds. Put on one zero, their energies agreed within 0.13 meV per atom in nine of ten, but about one magnetic run in fifty ended in another state."}, "notes": ["A learned potential took the relaxation's first steps, and DFT finished it. No distortion of lower symmetry was looked for, except any that an order of spins or orbitals brings, so the crystal may be unstable against one.", "The hull is built from a list of measured and predicted phases of these elements, in the same method. Most of those were relaxed by a learned potential and then loosely by DFT, which in a few left the potential's cell as it was.", "The energies of the metals with a U, and of O₂, F₂ and Cl₂, each have a shift that is fitted to measured formation enthalpies.", "A label such as Cl1 counts that element's sites, in the structure's order.", "The formation energy is relative to bcc Li, fcc Ca, Mn's fitted energy and Cl₂'s fitted energy.", "Our list of phases has no other structure of this formula, so none was compared.", "In our tests on five chlorides and bromides, the gap in r²SCAN with a U was up to 1.5 eV too narrow.", "r²SCAN+U+rVV10 can choose the wrong magnetic order, or give one to a crystal that really has none."], "caution": "Some of these results are doubtful; see the notes after them.", "values": {"formation_energy_eV_per_atom": -2.057, "energy_above_hull_meV_per_atom": 99, "band_gap_eV": 5.07, "gap_is_direct": true, "least_direct_gap_eV": 5.07, "density_g_per_cm3": 2.03, "volume_Å3_per_atom": 28.57, "magnetic_order": "antiferromagnetic", "kind_of_order_is_decided_in_this_method": false, "net_moment_μB_per_formula_unit": 0.0, "dimensions_of_bonding": 3, "is_polar": false, "nearest_neighbours_Å": {"Li–Cl": 2.29, "Mn–Cl": 2.35, "Ca–Cl": 2.66}, "neighbours": {"Li": "5 Cl (1 at 2.29, 2 at 2.36 and 2 at 3.05 Å)", "Ca": "6 Cl (2 at 2.66 and 4 at 2.73 Å) [CaCl₆ octahedron, angles 82 to 98°]", "Mn": "4 Cl (2 at 2.35 and 2 at 2.41 Å) [MnCl₄ tetrahedron, angles 91 to 123°]", "Cl1": "1 Li at 2.29 Å and 2 Ca at 2.66 Å", "Cl2": "1 Mn at 2.35 Å, 1 Ca at 2.73 Å and 1 Li at 3.05 Å", "Cl3": "1 Li at 2.36 Å, 1 Mn at 2.41 Å and 1 Ca at 2.73 Å"}, "shortest_distances_of_other_pairs_Å": {"Li–Mn": 3.3}, "lowest_mixture_of_other_formulas": [{"formula": "Li2MnCl4", "space_group": "Imma", "share_of_atoms": 0.438, "formation_energy_eV_per_atom": -1.883, "structure_is_from": "the Materials Project"}, {"formula": "CaCl2", "space_group": "Pbca", "share_of_atoms": 0.375, "formation_energy_eV_per_atom": -2.734, "structure_is_by_analogy": true}, {"formula": "MnCl2", "space_group": "R-3m", "share_of_atoms": 0.188, "formation_energy_eV_per_atom": -1.635, "structure_is_from": "the Materials Project"}], "energy_above_that_mixture_meV_per_atom": 99}, "structure": {"cell": {"a": 10.189, "b": 10.222, "c": 10.114, "beta": 119.79}, "sites": [["Li", "4e", 0, 0.3063, 0.25], ["Ca", "4a", 0, 0, 0], ["Mn", "4e", 0, 0.6293, 0.25], ["Cl", "4e", 0, 0.0818, 0.25], ["Cl", "8f", 0.0316, 0.2613, 0.9686], ["Cl", "8f", 0.194, 0.4639, 0.3341]], "relaxed_in": "r²SCAN+U+rVV10 (U = 1.7 eV on Mn)", "before_relaxation": {"source": "a calculated one from the Alexandria database", "space_group": "C2/c", "cell": {"a": 10.338, "b": 10.444, "c": 10.204, "beta": 119.22}, "sites": [["Li", "4e", 0, 0.3113, 0.25], ["Ca", "4a", 0, 0, 0], ["Mn", "4e", 0, 0.6282, 0.25], ["Cl", "4e", 0, 0.0883, 0.25], ["Cl", "8f", 0.0233, 0.2572, 0.9574], ["Cl", "8f", 0.1921, 0.4693, 0.3384]]}}, "notes_on_the_results": {"notes": ["The lowest orders that were compared lie within 1 meV per magnetic atom of each other, so in this method the crystal would order only below about 10 K, if at all, unless other pairs of spins couple more strongly.", "Through its 5 Cl, Li shares edges with 2 Ca and 1 Mn, and corners with 2 Ca and 2 Mn. Through its 6 Cl, Ca shares edges with 2 Li, and corners with 2 Li, 2 Ca (Ca–Cl–Ca 143°) and 4 Mn. Through its 4 Cl, Mn shares an edge with 1 Li, and corners with 2 Li and 4 Ca.", "The CaCl₂ in the mixture lies 10 meV per atom below a measured form, which is in space group Pnnm (COD 1011280).", "The magnetic order is undecided, since the lowest states are too close to rank with confidence.", "The gap depends on the order: in r²SCAN+U+rVV10 and on the same k-points, another state, with a net moment of 5.0 μB per formula unit, has a gap that is 0.07 eV narrower.", "Occupations of the d shells' natural orbitals, out of 1 for each spin, with U = 1.7 eV on Mn: Mn, majority 1.00 × 2, 0.99 × 3 and minority 0.07 × 3, 0.03 × 2.", "The band gap is direct, at Γ."]}, "run_times": {"relaxation_and_ground_state": ["The learned potential PET-OMat, first guess at the structure, which DFT may not use (16 atoms): 10 s on 4 vCPUs (AMD EPYC).", "r²SCAN+U+rVV10 single point, 15 runs (spin-polarised): from 5 s (16 atoms, 32 k-points, light settings) to 28 s (32 atoms, 24 k-points, light settings) on 16 vCPUs, summing to 3.0 min.", "r²SCAN+U+rVV10 relaxation (16 atoms, 30 k-points, spin-polarised, 6 steps): 28 s on 16 vCPUs (Intel Xeon).", "r²SCAN+U+rVV10 single point with band energies, 2 runs (16 atoms, 75 k-points, spin-polarised): 30 s (bands at 10 k-points) and 64 s (bands at 42 k-points) on 16 vCPUs (Intel Xeon).", "Together these used 82 vCPU-minutes."]}}